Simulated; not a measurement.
{"formula": "Sr4Y3F17", "space_group": "P1", "property": "electric field gradients and quadrupole couplings", "method": {"name": "r²SCAN", "program": "dft", "known_error": "In our tests on 74 crystals, 83 quadrupole couplings of various elements lay typically 10% from the measured ones, and within 25% four times in five, though small ones can be far off."}, "notes": ["The gradients are for atoms at rest. Vzz is the tensor's principal value of largest size. A coupling is the size of eQVzz/h, for the isotope's tabulated quadrupole moment Q (Stone, IAEA, INDC(NDS)-0833, 2021). A site's number counts its element's sites in the structure's order.", "The remaining notes are on the crystal's structure and ground state.", "The gap of a halide in r²SCAN is typically 25 to 35% too narrow, by our tests."], "caution": "Some of these results are doubtful; see the notes after them.", "structure": {"cell": {"a": 8.978, "b": 8.976, "c": 9.016, "alpha": 73.23, "beta": 72.82, "gamma": 73.05}, "sites": [["Sr", "1a", 0, 0, 0], ["Sr", "1a", 0.0421, 0.6352, 0.7751], ["Sr", "1a", 0.1974, 0.9481, 0.3508], ["Sr", "1a", 0.2472, 0.5878, 0.1515], ["Sr", "1a", 0.3493, 0.2048, 0.9389], ["Sr", "1a", 0.4107, 0.8445, 0.7319], ["Sr", "1a", 0.5708, 0.1627, 0.3035], ["Sr", "1a", 0.6096, 0.7957, 0.094], ["Y", "1a", 0.1482, 0.2884, 0.574], ["Y", "1a", 0.4803, 0.5147, 0.4988], ["Y", "1a", 0.6879, 0.4384, 0.883], ["Y", "1a", 0.7679, 0.0571, 0.6521], ["Y", "1a", 0.8336, 0.7247, 0.4271], ["Y", "1a", 0.9097, 0.3739, 0.2107], ["F", "1a", 0.0464, 0.818, 0.2578], ["F", "1a", 0.0543, 0.5539, 0.4942], ["F", "1a", 0.088, 0.1583, 0.1309], ["F", "1a", 0.1083, 0.3138, 0.3345], ["F", "1a", 0.1329, 0.4438, 0.0145], ["F", "1a", 0.1679, 0.7595, 0.9035], ["F", "1a", 0.2192, 0.1092, 0.7864], ["F", "1a", 0.267, 0.4113, 0.688], ["F", "1a", 0.2809, 0.7298, 0.5865], ["F", "1a", 0.2965, 0.9083, 0.0437], ["F", "1a", 0.3277, 0.07, 0.4939], ["F", "1a", 0.3522, 0.3875, 0.3921], ["F", "1a", 0.3783, 0.6889, 0.2955], ["F", "1a", 0.4411, 0.0403, 0.1788], ["F", "1a", 0.4712, 0.3531, 0.0613], ["F", "1a", 0.504, 0.5179, 0.7362], ["F", "1a", 0.5087, 0.6479, 0.9654], ["F", "1a", 0.5591, 0.2464, 0.5791], ["F", "1a", 0.5566, 0.979, 0.8313], ["F", "1a", 0.5845, 0.7324, 0.4179], ["F", "1a", 0.6387, 0.4515, 0.2693], ["F", "1a", 0.6549, 0.9412, 0.5279], ["F", "1a", 0.6966, 0.21, 0.8292], ["F", "1a", 0.7531, 0.6521, 0.6962], ["F", "1a", 0.7804, 0.4611, 0.4783], ["F", "1a", 0.7592, 0.9262, 0.2084], ["F", "1a", 0.795, 0.2515, 0.0802], ["F", "1a", 0.8162, 0.5517, 0.9931], ["F", "1a", 0.8422, 0.1568, 0.3865], ["F", "1a", 0.8519, 0.8825, 0.8693], ["F", "1a", 0.9158, 0.6215, 0.2082], ["F", "1a", 0.9506, 0.8528, 0.553], ["F", "1a", 0.9543, 0.3621, 0.7789], ["F", "1a", 1.0025, 0.1087, 0.626]], "relaxed_in": "r²SCAN", "starting_structure": "a guess, made by putting other elements into another crystal's structure, and relaxing or resizing it with learned potentials"}, "values": {"sites": {"Sr1": {"Vzz_1e21_V_per_m2": 5.08, "asymmetry": 0.18, "Vzz_axis": "towards a neighbouring F", "isotope": "87Sr", "quadrupole_coupling_size_MHz": 37.5, "highest_NQR_line_MHz": 6.23}, "Sr2": {"Vzz_1e21_V_per_m2": 2.32, "asymmetry": 0.72, "Vzz_axis": "towards a neighbouring F", "isotope": "87Sr", "quadrupole_coupling_size_MHz": 17.1, "highest_NQR_line_MHz": 2.73}, "Sr3": {"Vzz_1e21_V_per_m2": 4.65, "asymmetry": 0.29, "Vzz_axis": "at 80° to its shortest bond (to F)", "isotope": "87Sr", "quadrupole_coupling_size_MHz": 34.3, "highest_NQR_line_MHz": 5.68}, "Sr4": {"Vzz_1e21_V_per_m2": 4.19, "asymmetry": 0.68, "Vzz_axis": "at 80° to its shortest bond (to F)", "isotope": "87Sr", "quadrupole_coupling_size_MHz": 30.9, "highest_NQR_line_MHz": 4.95}, "Sr5": {"Vzz_1e21_V_per_m2": 4.88, "asymmetry": 0.04, "Vzz_axis": "towards a neighbouring F", "isotope": "87Sr", "quadrupole_coupling_size_MHz": 36.0, "highest_NQR_line_MHz": 5.99}, "Sr6": {"Vzz_1e21_V_per_m2": 4.7, "asymmetry": 0.53, "Vzz_axis": "towards a neighbouring F", "isotope": "87Sr", "quadrupole_coupling_size_MHz": 34.7, "highest_NQR_line_MHz": 5.65}, "Sr7": {"Vzz_1e21_V_per_m2": -1.67, "asymmetry": 0.9, "Vzz_axis": "towards a neighbouring F", "isotope": "87Sr", "quadrupole_coupling_size_MHz": 12.3, "highest_NQR_line_MHz": 1.91}, "Sr8": {"Vzz_1e21_V_per_m2": 4.48, "asymmetry": 0.71, "Vzz_axis": "at 63° to its shortest bond (to F)", "isotope": "87Sr", "quadrupole_coupling_size_MHz": 33.1, "highest_NQR_line_MHz": 5.28}, "Y1": {"Vzz_1e21_V_per_m2": 7.63, "asymmetry": 0.45}, "Y2": {"Vzz_1e21_V_per_m2": 7.24, "asymmetry": 0.25}, "Y3": {"Vzz_1e21_V_per_m2": 7.78, "asymmetry": 0.29}, "Y4": {"Vzz_1e21_V_per_m2": 7.22, "asymmetry": 0.38}, "Y5": {"Vzz_1e21_V_per_m2": 5.6, "asymmetry": 0.46}, "Y6": {"Vzz_1e21_V_per_m2": 7.48, "asymmetry": 0.3}, "F1": {"Vzz_1e21_V_per_m2": 1.37, "asymmetry": 1.0}, "F2": {"Vzz_1e21_V_per_m2": 3.07, "asymmetry": 0.6}, "F3": {"Vzz_1e21_V_per_m2": -1.29, "asymmetry": 0.81}, "F4": {"Vzz_1e21_V_per_m2": 2.94, "asymmetry": 0.37}, "F5": {"Vzz_1e21_V_per_m2": -2.13, "asymmetry": 0.99}, "F6": {"Vzz_1e21_V_per_m2": -0.85, "asymmetry": 0.26}, "F7": {"Vzz_1e21_V_per_m2": -0.83, "asymmetry": 0.87}, "F8": {"Vzz_1e21_V_per_m2": 1.84, "asymmetry": 0.7}, "F9": {"Vzz_1e21_V_per_m2": 2.26, "asymmetry": 0.73}, "F10": {"Vzz_1e21_V_per_m2": 0.84, "asymmetry": 0.04}, "F11": {"Vzz_1e21_V_per_m2": 1.81, "asymmetry": 0.91}, "F12": {"Vzz_1e21_V_per_m2": 1.59, "asymmetry": 0.82}, "F13": {"Vzz_1e21_V_per_m2": 1.36, "asymmetry": 0.94}, "F14": {"Vzz_1e21_V_per_m2": -0.94, "asymmetry": 0.47}, "F15": {"Vzz_1e21_V_per_m2": 1.94, "asymmetry": 0.92}, "F16": {"Vzz_1e21_V_per_m2": 2.91, "asymmetry": 0.5}, "F17": {"Vzz_1e21_V_per_m2": 0.98, "asymmetry": 0.69}, "F18": {"Vzz_1e21_V_per_m2": 3.26, "asymmetry": 0.47}, "F19": {"Vzz_1e21_V_per_m2": -0.86, "asymmetry": 0.89}, "F20": {"Vzz_1e21_V_per_m2": -2.13, "asymmetry": 0.56}, "F21": {"Vzz_1e21_V_per_m2": -2.32, "asymmetry": 0.9}, "F22": {"Vzz_1e21_V_per_m2": 1.81, "asymmetry": 0.54}, "F23": {"Vzz_1e21_V_per_m2": 3.2, "asymmetry": 0.26}, "F24": {"Vzz_1e21_V_per_m2": 3.04, "asymmetry": 0.39}, "F25": {"Vzz_1e21_V_per_m2": -2.44, "asymmetry": 0.13}, "F26": {"Vzz_1e21_V_per_m2": 2.2, "asymmetry": 0.83}, "F27": {"Vzz_1e21_V_per_m2": 1.69, "asymmetry": 0.9}, "F28": {"Vzz_1e21_V_per_m2": 1.68, "asymmetry": 0.86}, "F29": {"Vzz_1e21_V_per_m2": 3.24, "asymmetry": 0.63}, "F30": {"Vzz_1e21_V_per_m2": 1.7, "asymmetry": 0.96}, "F31": {"Vzz_1e21_V_per_m2": -2.02, "asymmetry": 0.74}, "F32": {"Vzz_1e21_V_per_m2": 1.57, "asymmetry": 0.81}, "F33": {"Vzz_1e21_V_per_m2": 3.47, "asymmetry": 0.54}, "F34": {"Vzz_1e21_V_per_m2": 3.18, "asymmetry": 0.18}}}, "ground_state": {"method": "r²SCAN", "program": "dft", "energy_above_hull_meV_per_atom": 0, "magnetic_order": "none"}, "notes_on_the_results": {"notes": ["Where the asymmetry is near 1, Vzz's sign and axis say little."]}, "run_times": {"this_property": ["r²SCAN single point with electric field gradients (48 atoms, 72 k-points): 61 s on 16 vCPUs (AMD EPYC)."]}}